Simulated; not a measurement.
{"formula": "CsInPu2Cl8", "space_group": "P2/m", "property": "band gap", "method": {"name": "HSE06, without phonons or spin–orbit coupling", "program": "dft", "known_error": "We have no test on such magnets, and in our tests on four magnetic dioxides of actinides HSE06 missed the measured gap by 0.3 eV on average."}, "notes": ["Spin–orbit coupling, which is left out, splits a partly filled f shell, and may change this gap markedly.", "Coordinates of k are in the reciprocal axes of the conventional cell.", "The remaining notes are on the crystal's structure and ground state.", "A partly filled 5f shell has several states in r²SCAN, and a calculation can end in one that is up to 0.1 eV per atom above the lowest, with another gap and another ranking of the magnetic orders.", "r²SCAN puts the filled 5f levels of plutonium too high and the empty ones too low, so the real gap may be much wider than r²SCAN's, as it was by 1.5 to 2 eV in our tests of three dioxides.", "r²SCAN+rVV10 can choose the wrong magnetic order, or give one to a crystal that really has none."], "caution": "The crystal's structure or ground state is in some doubt; see the notes after the results.", "structure": {"cell": {"a": 5.95, "b": 8.571, "c": 7.96, "beta": 88.34}, "sites": [["Cs", "1a", 0, 0, 0], ["In", "1b", 0, 0.5, 0], ["Pu", "2l", 0.5, 0.2542, 0.5], ["Cl", "2m", 0.2491, 0, 0.6115], ["Cl", "2n", 0.2425, 0.5, 0.6236], ["Cl", "4o", 0.291, 0.2675, 0.2094]], "relaxed_in": "r²SCAN+rVV10", "starting_structure": "a calculated one from the Alexandria database"}, "values": {"band_gap_eV": 3.41, "gap_type": "indirect, but nearly direct", "valence_top_at": "zone-boundary point k = (0.5, 0.5, 0)", "conduction_bottom_at": "zone-boundary point k = (0.5, 0, 0.5)", "least_direct_gap_eV": 3.44, "least_direct_gap_at": "zone-boundary point k = (0.5, 0.5, 0)", "band_gap_with_spin_orbit_eV": null}, "ground_state": {"method": "r²SCAN+rVV10", "program": "dft", "energy_above_hull_meV_per_atom": 108, "band_gap_eV": 1.1, "band_gap_with_spin_orbit_eV": 0.89, "magnetic_order": "antiferromagnetic"}, "notes_on_the_results": {"notes": ["HSE06 with spin–orbit coupling isn't set up here for magnets. The change that the coupling makes in r²SCAN+rVV10 would leave a gap of 3.21 eV, but what it does to this partly filled shell there needn't hold in HSE06.", "The remaining notes are on the crystal's structure and ground state.", "The crystal's relaxation moved far from the starting structure.", "The ground state's moments on plutonium are the spins alone, without the orbital moments that spin–orbit coupling brings. The real moments on plutonium, and their order, may be quite different, or they may vanish.", "A run with spin–orbit coupling can settle in several states, so it was started both afresh and from the saved density of a run without the coupling. The start from the density gives the values with the coupling, since it ended 38 meV per Pu atom below the fresh start, which had a gap of 0.88 eV. These starts can't rule out a still lower state. Each run that read the density was on the DFT code, and its time includes a repeat of the run that saved it."]}, "run_times": {"this_property": ["HSE06 single point with band energies, 2 runs (12 atoms, 24 k-points, bands at 5 k-points, spin-polarised): 5.9 to 7.6 min each on 16 vCPUs (Intel Xeon).", "PBEsol+U single point, 2 runs (12 atoms, 8 k-points, spin-polarised): 17 to 27 s each on 4 vCPUs (Intel Xeon).", "PBEsol+U search for the lowest filling of the orbitals (12 atoms, 8 k-points, spin-polarised, light settings): 55 s on 4 vCPUs (Intel Xeon).", "Together these used 3.7 vCPU-hours."]}}